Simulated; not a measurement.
{"formula": "LaRhO3", "space_group": "Pnma", "property": "relaxed structure and ground state", "method": {"name": "r²SCAN+D3", "program": "dft", "in_general": "The crystal is relaxed with density functional theory in a plane-wave PAW code, using r²SCAN+D3, with spin. That is r²SCAN, a meta-GGA functional, with the D3(BJ) correction for dispersion forces. DFT starts from a learned potential's guess (PET-MAD or PET-OMat) where that lies near the starting structure, and from the starting structure too where the guess goes far. A few collinear magnetic orders are tried wherever a moment survives, and the relaxation keeps the starting symmetry unless such an order lowers it. All this is at 0 K, for perfectly ordered crystals, without zero-point energy, spin–orbit coupling or a Hubbard U. D3 adds an attraction between pairs of atoms, whose strength goes by their elements and their numbers of neighbours. It is used with Becke–Johnson damping and without its three-body term. D4 has one, but its pair terms differ too, since they depend on charges and have other fitted numbers. In the binding between layers, chains or molecules, that difference outweighed the triples in about half of 38 crystals that we compared. For some elements the pairs' strength can change abruptly with the number of neighbours, which put steps of up to 75 meV per atom in the energies of their measured crystals as we scaled the cells. Such steps turned up with Cr, Mn, Fe, Co, Ni, Ge, Mo, Tc, Ru, Pd, In, Sn, W, Re, Tl and Pb, though seldom with some of them."}, "values": {"volume_Å3_per_atom": 12.42, "density_g_per_cm3": 7.75, "formation_energy_eV_per_atom": -2.421, "band_gap_eV": 0.86, "least_direct_gap_eV": 0.86, "magnetic_order": "none"}, "structure": {"cell": {"a": 5.728, "b": 7.883, "c": 5.502}, "sites": [["La", "4c", 0.0613, 0.25, 0.4845], ["Rh", "4a", 0, 0, 0], ["O", "4c", 0.4773, 0.25, 0.5963], ["O", "8d", 0.2004, 0.5491, 0.6952]], "relaxed_in": "r²SCAN+D3", "starting_structure": "a measured one from the Crystallography Open Database", "before_relaxation": {"space_group": "Pnma", "cell": {"a": 5.7, "b": 7.897, "c": 5.524}, "sites": [["La", "4c", 0.057, 0.25, 0.486], ["Rh", "4a", 0, 0, 0], ["O", "4c", 0.4796, 0.25, 0.5918], ["O", "8d", 0.2022, 0.5475, 0.697]]}}, "measured": ["Measured at 294 K: a = 5.700 Å, b = 7.897 Å and c = 5.524 Å (Macquart et al., Crystal Growth & Design, 2006; COD 4511446). The relaxed volume is 0.1% smaller. In the measured cell, the relaxed fractional coordinates put every atom within 0.03 Å of its measured place."], "notes_on_the_results": {"notes": ["Relaxed LaRhO₃: space group Pnma, 20 atoms in the primitive cell, 12.42 Å³ per atom, 7.75 g/cm³", "Neighbours: La has 8 O at 2.36 to 2.75 Å [1 more O at 3.23 Å]. Rh has 6 O (2 at 2.04, 2 at 2.06 and 2 at 2.07 Å) [RhO₆ octahedron]. O1 has 2 Rh at 2.04 Å (149° apart) and 2 La at 2.36 and 2.46 Å. O2 has 2 Rh at 2.06 and 2.07 Å (148° apart) and 3 La (1 at 2.39, 1 at 2.63 and 1 at 2.75 Å). The shortest La–Rh distance is 3.19 Å, La–La 3.85 Å and Rh–Rh 3.94 Å.", "Formation energy: −2.421 eV per atom, from double hcp La (space group P6_3/mmc), fcc Rh (space group Fm-3m) and O₂ molecules.", "Magnetism: no moments survive from a start with parallel spins.", "Band gap (r²SCAN+D3): 0.86 eV, direct, at Γ."]}, "run_times": {"this_calculation": ["r²SCAN+D3 single point, 3 runs (20 atoms): from 22 s (36 k-points, spin-polarised) to 36 s (150 k-points) on 4 vCPUs, summing to 81 s.", "r²SCAN+D3 relaxation (20 atoms, 72 k-points, 6 steps): 14 s on 16 vCPUs (Intel Xeon).", "r²SCAN+D3 single point with band energies (20 atoms, 96 k-points, bands at 116 k-points): 10 s on 16 vCPUs (AMD EPYC).", "r²SCAN+D3 single point with band energies (20 atoms, 96 k-points, bands at 5 k-points): 23 s on 4 vCPUs (Intel Xeon).", "s-dftd3, D3 dispersion energies at several volumes (20 atoms): 1 s on 4 vCPUs (AMD EPYC).", "Together these used 13 vCPU-minutes."]}}